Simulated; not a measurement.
{"formula": "PtP2O6", "space_group": "Pmna", "property": "band gap", "method": {"name": "HSE06, without phonons or spin–orbit coupling, but for the values that name the coupling", "program": "dft", "known_error": "We have no test on such crystals, and in our tests on nine compounds of Pd, Pt or Ir without moments, none an oxide, fluoride or chloride, HSE06 missed the measured gap by 0.3 eV on average, either way."}, "notes": ["If this gap lies between the filled and the empty d levels of Pt, excitations within that shell can absorb light far below it.", "HSE06's band edges were sought on its k-mesh, at points where the ground state's bands lie at or near their edges, and where its own levels pointed to a narrower gap. So a place that symmetry doesn't fix is usually taken from those bands, and is only rough.", "The change that spin–orbit coupling makes to the gap is from HSE06 made self-consistent with it.", "Coordinates of k are in the reciprocal axes of the conventional cell."], "values": {"band_gap_eV": 4.39, "gap_type": "indirect", "valence_top_at": "zone-boundary point k = (0.5, 0.5, 0.5)", "conduction_bottom_at": "Γ", "least_direct_gap_eV": 4.52, "least_direct_gap_at": "near k = (0, 0, 0.42)", "band_gap_with_spin_orbit_eV": 4.21, "least_direct_gap_with_spin_orbit_eV": 4.3}, "structure": {"cell": {"a": 12.47, "b": 4.584, "c": 4.286}, "sites": [["Pt", "2a", 0, 0, 0], ["P", "4f", 0.1723, 0.5, 0], ["O", "4g", 0.25, 0.3531, 0.25], ["O", "8i", 0.114, 0.264, 0.8277]], "relaxed_in": "r²SCAN", "starting_structure": "a guess, made by putting other elements into another crystal's structure, and relaxing or resizing it with learned potentials"}, "ground_state": {"method": "r²SCAN", "program": "dft", "energy_above_hull_meV_per_atom": 0, "band_gap_eV": 2.9, "band_gap_with_spin_orbit_eV": 2.68, "magnetic_order": "none"}, "run_times": {"this_property": ["HSE06 single point with band energies, 2 runs (18 atoms): 17 s (18 k-points, bands at 2 k-points) and 23 s (36 k-points, bands at 7 k-points) on 16 vCPUs (AMD EPYC).", "HSE06+SOC single point with band energies (18 atoms, 18 k-points, bands at 2 k-points): 77 s on 16 vCPUs (AMD EPYC).", "Together these used 31 vCPU-minutes."]}}